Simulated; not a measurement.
{"formula": "LiAg2Cl6", "space_group": "P2_1/c", "property": "band gap", "method": {"name": "HSE06, without phonons or spin–orbit coupling", "program": "dft", "known_error": "In our tests HSE06 closed several narrow gaps, of up to 0.3 eV, and an optical one of 0.75 eV. A zero can also be false where the real crystal has a lower symmetry."}, "notes": ["The calculation keeps the crystal's symmetry, so it could miss a gap that needs orbitals or charges to order, or atoms to pair."], "caution": "The crystal's structure or ground state is in some doubt; see the notes after the results.", "values": {"band_gap_eV": 0.0}, "structure": {"cell": {"a": 6.162, "b": 5.638, "c": 12.426, "beta": 111.3}, "sites": [["Li", "2a", 0, 0, 0], ["Ag", "4e", 0.3327, 0.0239, 0.8299], ["Cl", "4e", 0.039, 0.7314, 0.3456], ["Cl", "4e", 0.3031, 0.2441, 0.9875], ["Cl", "4e", 0.3617, 0.7044, 0.17]], "relaxed_in": "r²SCAN+rVV10", "starting_structure": "a calculated one from the Alexandria database"}, "ground_state": {"method": "r²SCAN+rVV10", "program": "dft", "energy_above_hull_meV_per_atom": 46, "band_gap_eV": 0.0, "magnetic_order": "none"}, "notes_on_the_results": {"notes": ["The remaining notes are on the crystal's structure and ground state.", "The crystal's strongest bonds, judged by their lengths, formed layers before its relaxation, and now form a three-dimensional network.", "By the formula's charges, there are holes on its Ag or its anions, which r²SCAN+rVV10 may spread too far. So the real crystal may have moments or a gap, as most other salts with such holes do in our calculations."]}, "run_times": {"this_property": ["HSE06 single point with band energies (18 atoms, 50 k-points, bands at 10 k-points): 48 s on 32 vCPUs (Intel Xeon).", "HSE06 single point (18 atoms, 50 k-points): 20 s on 32 vCPUs (Intel Xeon).", "Together these used 36 vCPU-minutes."]}}